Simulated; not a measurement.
{"formula": "Zn2CrF6", "space_group": "P2_1/c", "property": "electronic permittivity and Born charges", "method": {"name": "HSE06 perturbation theory, with the ions held, on the structure from r²SCAN+U (U = 1 eV on Cr), in its magnetic order", "program": "dft", "known_error": "In our tests of HSE06 on 15 magnetic insulators, beside four in which it gave no value or didn't finish, the electronic permittivity was typically 6% from the measured one, and no crystal's mean error was much over 10%, except in two compounds of Eu, whose values were 20 and 51% too high."}, "notes": ["The indices and the reflectance, at normal incidence, hold well below the gap and above the vibrations, and the polarisability is by Clausius and Mossotti's relation. A single permittivity is a mean over directions, and the single index and the reflectance follow from the mean electronic permittivity. The principal indices are listed lowest first, and the birefringence is their spread.", "Tensors have x along a and y in the plane of a and b, and a Born tensor is that of the atom at its site's listed position, with a row for each direction of the field. An element's sites are numbered in the structure's order.", "The structure's stability wasn't tested in HSE06.", "The remaining notes are on the crystal's structure and ground state.", "In our tests on five chlorides and bromides, the gap in r²SCAN with a U was up to 1.5 eV too narrow. We have tested no fluoride, whose gap may be several eV too narrow.", "r²SCAN+U can choose the wrong magnetic order, or give one to a crystal that really has none."], "caution": "Some of these results are doubtful; see the notes after them.", "values": {"electronic_permittivity": 2.28, "refractive_index": 1.51, "principal_refractive_indices": [1.477, 1.519, 1.532], "birefringence": 0.055, "reflectance_below_the_gap": 0.041, "electronic_polarisability_Å3_per_formula_unit": 8.06, "electronic_permittivity_tensor": [[2.35, 0, 0], [0, 2.18, 0], [0, 0, 2.31]], "born_charges_e": [{"site": "Zn", "mean": 2.28, "tensor": [[2.43, -0.02, -0.04], [0, 2.11, -0.01], [-0.02, -0.05, 2.3]]}, {"site": "Cr", "mean": 2.14, "tensor": [[2.44, 0.05, -0.06], [-0.12, 1.74, 0.11], [-0.09, 0.07, 2.22]]}, {"site": "F1", "mean": -1.13, "tensor": [[-1.15, -0.2, 0.07], [-0.22, -1.05, -0.43], [0.05, -0.4, -1.17]]}, {"site": "F2", "mean": -1.08, "tensor": [[-1.32, -0.06, 0.02], [-0.08, -0.75, 0], [0.03, 0.02, -1.16]]}, {"site": "F3", "mean": -1.15, "tensor": [[-1.18, -0.23, -0.03], [-0.27, -1.18, 0.39], [-0.01, 0.35, -1.08]]}]}, "structure": {"cell": {"a": 5.359, "b": 4.705, "c": 10.171, "beta": 118.19}, "sites": [["Zn", "4e", 0.3223, 0.0329, 0.8145], ["Cr", "2a", 0, 0, 0], ["F", "4e", 0.0043, 0.2079, 0.1752], ["F", "4e", 0.3337, 0.1901, 0.0047], ["F", "4e", 0.3623, 0.7227, 0.1754]], "relaxed_in": "r²SCAN+U (U = 1 eV on Cr)", "starting_structure": "a calculated one from the Alexandria database"}, "ground_state": {"method": "r²SCAN+U", "program": "dft", "energy_above_hull_meV_per_atom": 80, "magnetic_order": "ferromagnetic", "kind_of_order_is_decided_in_this_method": false}, "notes_on_the_results": {"notes": ["Where the gap without exact exchange is narrow or closed, as it is here, HSE06's electronic permittivity can be far off.", "The remaining notes are on the crystal's structure and ground state.", "The magnetic order is undecided, since the lowest states are too close to rank with confidence.", "The gap depends on the order: in r²SCAN+U and on the same k-points, another state, with opposed spins and no net moment, has a gap that is 0.06 eV wider."]}, "run_times": {"this_property": ["HSE06 single point (18 atoms, 36 k-points, spin-polarised): 2.8 min on 16 vCPUs (AMD EPYC).", "HSE06 DFPT permittivity and Born charges with their ground state (18 atoms, 36 k-points, further k-points of its own for the field's response, spin-polarised): 11 min on 32 vCPUs (Intel Xeon).", "Together these used 6.8 vCPU-hours."]}}